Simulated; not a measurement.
{"formula": "SrCaF4", "space_group": "R-3m", "property": "point defect", "of": {"defect": "F vacancy", "site": ["F", "6c", 0, 0, 0.1292]}, "method": {"name": "HSE06 supercell at one k-point, with the atoms held where r²SCAN left them after a search in PBEsol, and corrected for its size", "program": "VASP 6.6.1, with our DFT code for the band gap and the permittivities, and pydefect 0.10.1 for the correction", "known_error": "Seven anion vacancies' levels were 0.5 eV from measured ones on average."}, "notes": ["The remaining notes are on the crystal's structure and ground state.", "The gap of a halide in r²SCAN is typically 25 to 35% too narrow, by our tests."], "caution": "Some of these results are doubtful; see the notes after them.", "structure": {"cell": {"a": 3.979, "c": 19.408}, "sites": [["Sr", "3a", 0, 0, 0], ["Ca", "3b", 0, 0, 0.5], ["F", "6c", 0, 0, 0.1292], ["F", "6c", 0, 0, 0.3794]], "relaxed_in": "r²SCAN", "starting_structure": "a calculated one from the Alexandria database"}, "values": {"host_band_gap_eV": 9.04, "stable_charges": [1, 0, -1], "transition_levels": [{"charges": "+1/0", "above_valence_band_eV": 7.67, "below_conduction_band_eV": 1.36}, {"charges": "0/-1", "above_valence_band_eV": 8.51, "below_conduction_band_eV": 0.53}]}, "ground_state": {"method": "r²SCAN", "program": "our DFT code", "energy_above_hull_meV_per_atom": 15, "magnetic_order": "none"}, "notes_on_the_results": {"notes": ["Charges from +1 to −1 were calculated, in a supercell of 66 atoms whose images lie 10.5 Å apart. There, at one mean-value k-point, away from Γ, VASP relaxed seven defect structures with PBEsol, and then, with r²SCAN, the best at each charge that the defect held. A relaxation stops, often at its first step in the second functional, once it is predicted to gain under 4 meV more in the first or 8 meV in the second, and that gain is counted. One that runs out of steps may have up to 50 meV left. The size correction (after Kumagai and Oba) uses a static permittivity of 6.8 to 7.6 by axis. Of two sites it is on the one that is lowest at a charge of +1, by 0.68 eV in PBEsol. Its other charges were started only there, and on another site its levels may differ.", "VASP then ran HSE06 on three of the defect's structures and on the perfect cell, with the atoms held. Those are the states that were stable in r²SCAN or might become so, and the hybrid hasn't tested any other charge. The valence-band top is the perfect cell's highest level, moved by r²SCAN's step from its k-point to the true top, and the gap of 9.0 eV is HSE06's by our DFT code.", "As the Fermi level rises through the gap, the defect's charge goes from +1 to 0, then −1. (+1/0) lies 7.67 eV above the valence-band top and 1.36 eV below the conduction-band bottom. (0/−1) lies 8.51 eV above the valence-band top and 0.53 eV below the conduction-band bottom.", "Counting from the valence-band top, the study from r²SCAN's energies, in the same gap, has (+1/0) at 7.52 eV; (0/−1) at 8.48 eV.", "At a charge of +1, its 3 nearest Ca (at first 2.41 Å away) move about 0.2 Å outwards, its nearest Sr (at first 2.51 Å away) moves about 0.15 Å outwards, and its 6 nearest F (at first 2.72 to 2.81 Å away) move about 0.25 Å inwards. At a charge of 0, with one unpaired electron and 64% of the atoms' spin on one Sr and three Ca, its 3 nearest Ca (at first 2.41 Å away) move about 0.05 Å outwards, its nearest Sr (at first 2.51 Å away) moves by under 0.05 Å on average, and its 6 nearest F (at first 2.72 to 2.81 Å away) move by under 0.05 Å on average. At a charge of −1, its 3 nearest Ca (at first 2.41 Å away) move about 0.05 Å inwards, its nearest Sr (at first 2.51 Å away) moves about 0.1 Å inwards, and its 6 nearest F (at first 2.72 to 2.81 Å away) move about 0.1 Å outwards.", "HSE06 often makes so wide a gap too narrow, by a few tenths of an eV or, in the widest, by over 2 eV, so levels may lie further from one edge or both than is given, and one just inside the true gap may be missed.", "Another form of this crystal is 1 meV per atom lower, so this one may be unstable to a distortion that this supercell can't hold."]}, "run_times": {"this_property": ["Our DFT code, r²SCAN single point (6 atoms, 108 k-points): 5 s on 4 vCPUs (Intel Xeon).", "Our DFT code, HSE06 single point with band energies (6 atoms, 64 k-points, bands at 1 k-point): 9 s on 16 vCPUs (AMD EPYC).", "Our DFT code, r²SCAN single point with band energies (6 atoms, 256 k-points, bands at 4 k-points): 8 s on 4 vCPUs (Intel Xeon).", "Our DFT code, r²SCAN DFPT Γ-point phonons, permittivity and Born charges with their ground state (6 atoms, 108 k-points, further k-points of its own for the field's response): 30 s on 4 vCPUs (Intel Xeon).", "pydefect, finite-size charge corrections, 8 runs: 2 to 3 s each on 4 vCPUs, summing to 18 s.", "Its runs, timed or not, include those on the perfect crystal, and the semilocal search for the defect's structures."]}}